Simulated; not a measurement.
{"formula": "BaPtCuZn", "space_group": "R3m", "property": "plasma frequency and Fermi velocity", "method": {"name": "r²SCAN", "program": "The DFT code and BoltzTraP2 26.3.1", "known_error": "In our tests on 28 metals, its plasma frequencies missed the measured ones by 13% in the median and were mostly too high, most of all in the magnets Fe and FeSn, at 1.7 and 2.6 times the measured."}, "notes": ["BoltzTraP2 interpolated the bands from 638 irreducible k-points. The sums over the Fermi surface are at 300 K, without spin–orbit coupling. The plasma frequency is Drude's, unscreened. All electrons are taken to have one mean free path λ, which isn't calculated. Correlations that make electrons heavier are left out."], "values": {"plasma_frequency_eV": 4.17, "rms_fermi_velocity_1e5_m_per_s": 6.12, "resistivity_times_mean_free_path_1e-16_ohm_m2": 19.8, "lowest_plasma_frequency_eV": 2.33, "highest_plasma_frequency_eV": 4.83, "resistivity_times_mean_free_path_along_best_axis_1e-16_ohm_m2": 15.8, "resistivity_times_mean_free_path_along_worst_axis_1e-16_ohm_m2": 40.4}, "structure": {"cell": {"a": 4.388, "c": 16.592}, "sites": [["Ba", "3a", 0, 0, 0], ["Pt", "3a", 0, 0, 0.1925], ["Cu", "3a", 0, 0, 0.8152], ["Zn", "3a", 0, 0, 0.5066]], "relaxed_in": "r²SCAN", "starting_structure": "a calculated one from the Alexandria database"}, "ground_state": {"method": "r²SCAN", "program": "dft", "energy_above_hull_meV_per_atom": 33, "magnetic_order": "none"}, "notes_on_the_results": {"notes": ["The plasma frequency is 4.83 eV in the ab plane and 2.33 along c, with a root mean square of 4.17. On their own k-mesh, these sums have 0.41 states per eV and atom at the Fermi level.", "The resistivity times λ is 15.8 × 10⁻¹⁶ Ω m² in the ab plane and 40.4 along c, with a harmonic mean of 19.8."]}, "run_times": {"this_property": ["r²SCAN single point with band energies, 4 runs (4 atoms, 675 k-points): from 17 s (bands at 98 k-points) to 31 s (bands at 320 k-points) on 4 vCPUs (AMD EPYC), summing to 1.8 min.", "r²SCAN single point with band energies (4 atoms, 675 k-points, bands at 638 k-points): 11 s on 16 vCPUs (AMD EPYC).", "BoltzTraP2, band interpolation and Boltzmann transport, 3 runs (4 atoms, 3 bands): from 7 s (98 irreducible k-points) to 12 s (638 irreducible k-points) on 4 vCPUs (Intel Xeon), summing to 26 s.", "Together these used 12 vCPU-minutes."]}}